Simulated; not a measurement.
{"formula": "K2PbPuBr8", "space_group": "P2/m", "property": "magnetic ground state among collinear orders", "method": {"name": "r²SCAN+rVV10", "program": "dft", "known_error": "On compounds of Ce, Yb and the actinides in our tests, it told rightly whether a magnet has a net moment or is an antiferromagnet in 29 of 41, and gave moments to 30 of 43 that have no magnetic order."}, "notes": ["The moments are spins alone, and a site's is that within a sphere whose radius is about 0.4 of its atom's shortest bond.", "A label such as Br2 counts that element's sites, in the structure's order.", "The values with spin–orbit coupling rest on a further run, with no atom moved and the spins started along c. All the others leave it out. A small change in an actinide's spin doesn't show that the coupling matters little.", "A partly filled 5f shell has several states in r²SCAN, and a calculation can end in one that is up to 0.1 eV per atom above the lowest, with another gap and another ranking of the magnetic orders.", "The moments on plutonium are the spins alone, without the orbital moment, which opposes the spin and is usually as large or larger. The real moments on plutonium, and their order, may be quite different, or they may vanish. With five 5f electrons plutonium's real moment is about 1 μB at most, and with six it is zero, so a larger spin here doesn't mean a larger real moment.", "r²SCAN puts the filled 5f levels of plutonium too high and the empty ones too low, so the real gap may be much wider than r²SCAN's, as it was by 1.5 to 2 eV in our tests of three dioxides.", "The ground state's two gaps alone don't show whether spin–orbit coupling has inverted the bands."], "caution": "Some of these results are doubtful; see the notes after them.", "values": {"magnetic_order": "antiferromagnetic", "kind_of_order_is_decided_in_this_method": false, "net_moment_μB_per_formula_unit": 0.0, "site_moments_μB": {"Pu": [4.03, -4.03], "Br2": [0.04, -0.04], "Br3": [0.03, -0.03]}, "with_spin_orbit": {"sizes_of_spin_moments_μB": {"Pu": 3.83}}, "without_it_on_the_same_k_points": {"sizes_of_spin_moments_μB": {"Pu": 4.04}}, "list_of_orders": [{"order": "the ground state's order (spins opposed in all of the Pu–Pu pairs at 6.77 Å, none at 7.38 Å and all at 8.95 Å)", "energy_meV_per_magnetic_atom": -0.7}, {"order": "spins opposed in all of the Pu–Pu pairs at 6.77 Å, all at 7.38 Å and all at 8.95 Å", "energy_meV_per_magnetic_atom": -0.6}, {"order": "spins opposed in none of the Pu–Pu pairs at 6.77 Å, none at 7.38 Å and all at 8.95 Å", "energy_meV_per_magnetic_atom": -0.5}, {"order": "spins opposed in all of the Pu–Pu pairs at 6.77 Å, none at 7.38 Å and none at 8.95 Å", "energy_meV_per_magnetic_atom": -0.4}, {"order": "parallel spins", "energy_meV_per_magnetic_atom": 0}]}, "structure": {"cell": {"a": 7.384, "b": 8.95, "c": 6.769, "beta": 94.23}, "sites": [["K", "2i", 0, 0.2493, 0], ["Pb", "1g", 0.5, 0, 0.5], ["Pu", "1h", 0.5, 0.5, 0.5], ["Br", "2m", 0.2773, 0, 0.1286], ["Br", "2n", 0.2936, 0.5, 0.1481], ["Br", "4o", 0.273, 0.2753, 0.6242]], "relaxed_in": "r²SCAN+rVV10", "starting_structure": "a calculated one from the Alexandria database"}, "ground_state": {"method": "r²SCAN+rVV10", "program": "dft", "energy_above_hull_meV_per_atom": 84}, "notes_on_the_results": {"notes": ["By their coarse meshes of k-points, the list's energies can be several meV off.", "The lowest orders that were compared lie within 1 meV per magnetic atom of each other, so in this method the crystal would order only below about 10 K, if at all, unless other pairs of spins couple more strongly.", "The magnetic order is undecided, since the lowest states are too close to rank with confidence. One of them has a net moment of 4.0 μB per formula unit, and the values are for another. Spins are opposed in all of the Pu–Pu pairs at 6.77 Å and in none at 7.38 Å. The spins form alternating (011) layers, 5.4 Å apart. With its spins parallel, the net moment is 4.00 μB per formula unit, which counts the spin outside the spheres too.", "This is the lowest state found from 12 collinear starts. The list's distances and energies, per Pu, are from rougher runs with fewer k-points, on the structure relaxed from parallel spins. With the full k-points, and relaxed only where that promised a gain, this state lies 0.5 meV per Pu below parallel spins. Relaxing this order promised next to no gain, so its structure is the one to which the parallel start relaxed. In the rougher runs, an opposed order at −0.3 meV per Pu has a gap in r²SCAN+rVV10 that is 0.06 eV wider than parallel spins'. The list leaves out further states, from −0.3 up."]}}